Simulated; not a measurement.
{"subject": "A step of wet etching: the Si–N bond of SiF–NH at a corner of the cage Si₄(NH)₆, whose other corners bear H, attacked in water by H₃O⁺ (hydrolysis), with 3 further water molecules", "context": "The cluster is a free molecule that stands for one site of silicon nitride, with no lattice to hold it. The etchant is met in acid baths. Clusters and etchants are crossed systematically, so this needn't be a workable etch, and one step's rate isn't a film's etch rate.", "cluster_smiles": "F[Si:1]12N[SiH]3N[SiH](N[SiH](N3)[NH:2]1)N2", "etchant_smiles": "[OH3+:3]", "numbered_atoms": "1 is the centre, 2 leaves it, and 3 or an atom like it attacks. Protons on N, O, S and halogens are free to move, so the names are of the starting forms.", "total_charge": 1, "method": {"search": "A learned potential (OrbMol-v2), with a correction for the solvent that we fitted to DFT, searched at random for the complexes, intermediates and saddles, with protons passing directly or by way of the other molecules. It kept only paths on which the named etchant breaks the named bond, though a water may bind the centre too, and which leave the cluster's other bonds whole. So an attack by another of the molecules, on another bond or on a capping group may be faster. Most of that search ran on a quicker network that we taught to copy the potential, which then refined the lowest. All structures are closed shells, so no path by way of radicals, or of the solid's own electrons and holes, was searched.", "structures_and_vibrations": "B3LYP-D4 in PySCF, in a C-PCM continuum of water with SMD's radii (but at least 2 Å for metals), then converged the lowest candidates, followed each saddle downhill to both its ends by relaxations in short steps, and gave the vibrations, by differences of its forces. Its basis is def2-SVP on H to F, and def2-TZVP on heavier atoms without the main groups' f functions, with diffuse functions on N, chalcogens and halogens. Every structure, vibration and energy here is from DFT or beyond. ", "energies": "Final energies are single points by PySCF, in the def2-TZVPD basis with density fitting, in SMD's continuum of water at 25 °C, with SMD18's radii for Br and I and at least 2 Å for each metal. Elements past Kr have def2's scalar-relativistic core potentials, and there is no other relativity, no spin–orbit coupling and no counterpoise correction. The second continuum is C-PCM, with 1.2 times the van der Waals radii (1.32 Å for H, and at least 2.4 Å for metals) and no surface tensions. The values in a vacuum are on the same structures. There most ions with two or more negative charges don't bind their last electrons, which only the basis holds in. CCSD(T) is a composite estimate of its basis limit in a vacuum, with ωB97M-V's solvation energy added: Hartree–Fock in quadruple zeta, MP2's correlation extrapolated from triple and quadruple zeta (both by PySCF), and Psi4's DLPNO-CCSD(T) less its local MP2 in triple zeta, with its normal cut-offs, but for a tight one on pairs and looser ones on triples. The bases are jun-cc-pV(n+d)Z for H, B to F and Al to Cl, cc-pwCVnZ for the d block, and aug-cc-pwCVnZ less its highest diffuse shell for the heavier p block, with core potentials from Cu on. The d block's outer cores and the heavier p block's d shells are correlated, and other cores are frozen. On 14 small reactions of ours, the local approximation was 0.014 eV (0.6% of their mean size) from canonical CCSD(T) on average, and at most 0.04 eV (3%), and bound every complex a little too weakly.", "charges_and_bond_orders": "Charges, Wiberg's bond orders (both in intrinsic atomic orbitals) and frontier levels are ωB97M-V's in SMD. Atoms are numbered by their lines in that point's own structure, and angles are in degrees.", "free_energies": "A free energy adds to each method's energy the zero-point and thermal terms of a rigid rotor and harmonic oscillator, with Grimme's free-rotor entropy for soft modes, at 1 mol/L. Each state is the lowest arrangement that was found for it, with no symmetry number or entropy of conformers, so values are for one bond. Changes of conformer and of hydrogen bonds, the moves of protons away from an intermediate's centre or within the reactants' and products' complexes, and a metal's uptake of water are all taken to be fast.", "barriers_and_rates": "The barrier is the largest rise in free energy along the path, from the separate reactants, their complex, or any intermediate that is reached before that rise's top. B3LYP-D4, with estimated thermal terms, judges which minima off the path are so reached. But where such a minimum seemed deep enough to raise the barrier, and its way in lay within about 30 kJ/mol of that top, ωB97M-V at 25 °C settles it for all methods. Every method's barrier is along the path that is lowest by ωB97M-V, which needn't be its own lowest. Rates are Eyring's, with no tunnelling or recrossing. The continuum is that of pure water at 25 °C at every temperature, which is a rough stand-in for a hot or concentrated bath, and its own entropy is counted in the energy. Bringing molecules together costs a gas's entropy here, so a barrier from the separate reactants probably grows too fast with temperature, by roughly 15 kJ/mol in 100 K, and these rates give no reliable activation energy."}, "known_errors": "These calculations missed their check against measurements, in every method. On 31 measured rates of molecules in water, ωB97M-V's barriers are 13 kJ/mol (17%) off on average, which is over a hundredfold in rate. It orders 49 of 53 clearly different pairs of molecules' rates rightly, but its differences are about as far off as the measured ones are large. Against 19 etch rates of Si, Ge and their compounds, each taken as one site's barrier, it's 27 kJ/mol (30%) off, and orders only 16 of 21 clear pairs rightly, so it doesn't predict selectivities. Its 22 activation energies are 30 kJ/mol (51%) too low on average. No molecule tested an oxidation, fluoride's attack on Si, or any bond of Si or Ge but Si–O, and nothing tested HfO₂, ZrO₂, a low-k film or any III–V compound but AlN. For Si–N bonds, ωB97M-V's barriers are 38 kJ/mol (40%) too low on average against six etch rates of silicon nitride, and they wrongly make it faster than silica in dilute HF. Water's own path also runs in such a bath, so a barrier above water's doesn't mean that this etchant slows the step. In our own tests, three new searches in place of the one, with an earlier and less thorough way of following them up, moved 102 barriers by 4 kJ/mol (6%) on average, 13 of them by over 10, and by at most 26. Converging and vibrating the structures again in a triple-zeta basis on every atom moved 21 smaller cases' barriers by 1.2 kJ/mol (1.4%) on average, and by at most 4. The forces leave out the grid's response. Adding it, on a finer grid, moved 34 structures' free energies by 0.3 kJ/mol on average (0.4% of a typical barrier), and by at most 3.", "separate_reactants": {"about": "The zero of every level is the cluster alone at 1 mol/L, and the etchant together with its waters at 1 mol/L, each in the continuum.", "cluster": {"centre": "Si2", "centre's_charge": 1.85, "centre's_neighbours": [{"atoms": "Si2–N10", "group": "NH(Si), which leaves", "length_ang": 1.723, "bond_order": 0.77, "charge": -1.21, "hydrogen_bonds_accepted": 0}, {"atoms": "Si2–F1", "group": "F", "length_ang": 1.61, "bond_order": 0.65, "charge": -0.57, "hydrogen_bonds_accepted": 0, "angle_from_the_leaving_atom": 111}, {"atoms": "Si2–N3", "group": "NH(Si)", "length_ang": 1.723, "bond_order": 0.78, "charge": -1.21, "hydrogen_bonds_accepted": 0, "angle_from_the_leaving_atom": 109}, {"atoms": "Si2–N11", "group": "NH(Si)", "length_ang": 1.724, "bond_order": 0.76, "charge": -1.21, "hydrogen_bonds_accepted": 0, "angle_from_the_leaving_atom": 107}], "highest_filled_eV": -9.376, "lowest_empty_eV": 0.74}, "etchant_with_its_waters": {"molecules": "H₃O⁺ + 3 H₂O", "highest_filled_eV": -12.24, "imaginary_modes_counted_as_real_per_cm": ["30i"]}}, "mechanism": "associative: the centre takes a new group, and the bond breaks afterwards", "lowest_path_found": [{"point": "the reactants' complex", "molecules": "Si₄H₁₀N₆F⁺ + 4 H₂O", "free_energy_at_25_C_kJ_per_mol": {"ωB97M-V": 1.4, "PBE0-D3(BJ)": -7.4, "r²SCAN-D4": -0.7, "LC-ωPBE-D3(BJ)": -5.7, "ωB97M-V in C-PCM": -1.3}, "energy_without_thermal_terms_by_ωB97M-V_kJ_per_mol": -62.2, "centre": "Si2", "centre's_charge": 1.86, "centre's_neighbours": [{"atoms": "Si2–N10", "group": "NH(Si), which leaves", "length_ang": 1.726, "bond_order": 0.74, "charge": -1.19, "hydrogen_bonds_accepted": 1}, {"atoms": "Si2–F1", "group": "F", "length_ang": 1.597, "bond_order": 0.67, "charge": -0.55, "hydrogen_bonds_accepted": 0, "angle_from_the_leaving_atom": 110}, {"atoms": "Si2–N3", "group": "NH(Si)", "length_ang": 1.718, "bond_order": 0.76, "charge": -1.2, "hydrogen_bonds_accepted": 0, "angle_from_the_leaving_atom": 108}, {"atoms": "Si2–N11", "group": "NH(Si)", "length_ang": 1.726, "bond_order": 0.76, "charge": -1.18, "hydrogen_bonds_accepted": 1, "angle_from_the_leaving_atom": 108}]}, {"point": "saddle 1", "what": "Between the two ends of its descents, Si2–O15 forms.", "unstable_mode_per_cm": "61i", "that_mode_mostly_changes": ["Si2–O15"], "free_energy_at_25_C_kJ_per_mol": {"ωB97M-V": 13.0, "PBE0-D3(BJ)": 12.9, "r²SCAN-D4": 12.5, "LC-ωPBE-D3(BJ)": 12.4, "ωB97M-V in C-PCM": 9.5}, "energy_without_thermal_terms_by_ωB97M-V_kJ_per_mol": -62.0, "centre": "Si2", "centre's_charge": 1.85, "centre's_neighbours": [{"atoms": "Si2–N10", "group": "NH₂(Si), which leaves", "length_ang": 1.865, "bond_order": 0.55, "charge": -0.95, "hydrogen_bonds_accepted": 0}, {"atoms": "Si2–F1", "group": "F", "length_ang": 1.595, "bond_order": 0.67, "charge": -0.55, "hydrogen_bonds_accepted": 0, "angle_from_the_leaving_atom": 100}, {"atoms": "Si2–N3", "group": "NH(Si)", "length_ang": 1.701, "bond_order": 0.8, "charge": -1.2, "hydrogen_bonds_accepted": 0, "angle_from_the_leaving_atom": 100}, {"atoms": "Si2–N11", "group": "NH(Si)", "length_ang": 1.706, "bond_order": 0.81, "charge": -1.2, "hydrogen_bonds_accepted": 0, "angle_from_the_leaving_atom": 100}, {"atoms": "Si2–O15", "group": "OH₂", "length_ang": 2.617, "bond_order": 0.12, "charge": -0.74, "hydrogen_bonds_accepted": 1, "angle_from_the_leaving_atom": 177}], "other_imaginary_modes_counted_as_real_per_cm": ["27i"]}, {"point": "intermediate 1", "what": "an adduct", "molecules": "Si₄H₁₂N₆OF⁺ + 3 H₂O", "free_energy_at_25_C_kJ_per_mol": {"ωB97M-V": -18.3, "PBE0-D3(BJ)": -23.3, "r²SCAN-D4": -24.6, "LC-ωPBE-D3(BJ)": -24.5, "ωB97M-V in C-PCM": -24.8}, "energy_without_thermal_terms_by_ωB97M-V_kJ_per_mol": -88.2, "centre": "Si2", "centre's_charge": 1.82, "centre's_neighbours": [{"atoms": "Si2–N10", "group": "NH₂(Si), which leaves", "length_ang": 2.048, "bond_order": 0.41, "charge": -0.95, "hydrogen_bonds_accepted": 0}, {"atoms": "Si2–F1", "group": "F", "length_ang": 1.637, "bond_order": 0.6, "charge": -0.59, "hydrogen_bonds_accepted": 0, "angle_from_the_leaving_atom": 83}, {"atoms": "Si2–N3", "group": "NH(Si)", "length_ang": 1.731, "bond_order": 0.76, "charge": -1.2, "hydrogen_bonds_accepted": 0, "angle_from_the_leaving_atom": 91}, {"atoms": "Si2–N11", "group": "NH(Si)", "length_ang": 1.733, "bond_order": 0.76, "charge": -1.2, "hydrogen_bonds_accepted": 0, "angle_from_the_leaving_atom": 92}, {"atoms": "Si2–O12", "group": "OH₂", "length_ang": 1.823, "bond_order": 0.48, "charge": -0.72, "hydrogen_bonds_accepted": 0, "angle_from_the_leaving_atom": 168}]}, {"point": "saddle 2", "what": "Between the two ends of its descents, Si2–N10 breaks, H28 moves from O13 to O14, H31 moves from O14 to O15 and H33 moves from O15 to N5.", "unstable_mode_per_cm": "169i", "that_mode_mostly_changes": ["Si2–N10"], "free_energy_at_25_C_kJ_per_mol": {"ωB97M-V": -15.9, "PBE0-D3(BJ)": -20.0, "r²SCAN-D4": -24.4, "LC-ωPBE-D3(BJ)": -18.8, "ωB97M-V in C-PCM": -23.1}, "energy_without_thermal_terms_by_ωB97M-V_kJ_per_mol": -76.6, "centre": "Si2", "centre's_charge": 1.86, "centre's_neighbours": [{"atoms": "Si2–N10", "group": "NH₂(Si), which leaves", "length_ang": 2.46, "bond_order": 0.2, "charge": -0.99, "hydrogen_bonds_accepted": 0}, {"atoms": "Si2–F1", "group": "F", "length_ang": 1.619, "bond_order": 0.62, "charge": -0.57, "hydrogen_bonds_accepted": 0, "angle_from_the_leaving_atom": 76}, {"atoms": "Si2–N3", "group": "NH(Si)", "length_ang": 1.709, "bond_order": 0.8, "charge": -1.2, "hydrogen_bonds_accepted": 0, "angle_from_the_leaving_atom": 86}, {"atoms": "Si2–N11", "group": "NH(Si)", "length_ang": 1.708, "bond_order": 0.8, "charge": -1.2, "hydrogen_bonds_accepted": 0, "angle_from_the_leaving_atom": 86}, {"atoms": "Si2–O13", "group": "OH₂", "length_ang": 1.745, "bond_order": 0.55, "charge": -0.73, "hydrogen_bonds_accepted": 0, "angle_from_the_leaving_atom": 167}], "other_changing_bonds": [{"atoms": "O13–H28", "length_ang": 1.057, "bond_order": 0.58}, {"atoms": "O14–H28", "length_ang": 1.433, "bond_order": 0.24}], "other_imaginary_modes_counted_as_real_per_cm": ["47i"]}, {"point": "the products' complex", "molecules": "Si₄H₁₂N₆OF⁺ + 3 H₂O", "free_energy_at_25_C_kJ_per_mol": {"ωB97M-V": -124.4, "PBE0-D3(BJ)": -126.5, "r²SCAN-D4": -132.2, "LC-ωPBE-D3(BJ)": -124.1, "ωB97M-V in C-PCM": -130.1}, "energy_without_thermal_terms_by_ωB97M-V_kJ_per_mol": -195.1, "centre": "Si2", "centre's_charge": 1.9, "centre's_neighbours": [{"atoms": "Si2–N10", "group": "NH₃(Si), which leaves", "length_ang": 4.723, "bond_order": 0, "charge": -0.8, "hydrogen_bonds_accepted": 0}, {"atoms": "Si2–F1", "group": "F", "length_ang": 1.621, "bond_order": 0.61, "charge": -0.59, "hydrogen_bonds_accepted": 0}, {"atoms": "Si2–N3", "group": "NH(Si)", "length_ang": 1.704, "bond_order": 0.79, "charge": -1.21, "hydrogen_bonds_accepted": 0}, {"atoms": "Si2–N11", "group": "NH(Si)", "length_ang": 1.723, "bond_order": 0.75, "charge": -1.2, "hydrogen_bonds_accepted": 1}, {"atoms": "Si2–O14", "group": "OH", "length_ang": 1.629, "bond_order": 0.79, "charge": -0.93, "hydrogen_bonds_accepted": 0}]}], "barrier": {"at_25_C_kJ_per_mol": {"ωB97M-V": 13.0, "PBE0-D3(BJ)": 20.4, "r²SCAN-D4": 13.2, "LC-ωPBE-D3(BJ)": 18.1, "ωB97M-V in C-PCM": 10.8}, "range_over_the_methods_kJ_per_mol": 9.6, "that_range_as_percent_of_ωB97M-V's_barrier": 74, "by_ωB97M-V_it_runs": "from the separate reactants to saddle 1", "its_parts_by_ωB97M-V_kJ_per_mol": {"energy_in_a_vacuum": -113.7, "the_continuum": 51.7, "zero_point_energy": 17.0, "thermal_enthalpy": -2.9, "minus_T_times_entropy": 60.9}, "the_same_rise_by_the_structures'_B3LYP-D4_kJ_per_mol": 8.1}, "rates": [{"celsius": 25, "barrier_by_ωB97M-V_kJ_per_mol": 13.0, "log10_of_the_rate_per_second_with_1_mol_per_L_of_etchant": {"ωB97M-V": 10.5, "PBE0-D3(BJ)": 9.2, "r²SCAN-D4": 10.5, "LC-ωPBE-D3(BJ)": 9.6, "ωB97M-V in C-PCM": 10.9}, "log10_of_the_dilute_rate_constant_from_the_separate_reactants_by_ωB97M-V_L_per_mol_s": "so high that the reactants' meeting would limit it"}, {"celsius": 80, "barrier_by_ωB97M-V_kJ_per_mol": 24.0, "log10_of_the_rate_per_second_with_1_mol_per_L_of_etchant": {"ωB97M-V": 9.3, "PBE0-D3(BJ)": 9.3, "r²SCAN-D4": 9.4, "LC-ωPBE-D3(BJ)": 9.4, "ωB97M-V in C-PCM": 9.8}}, {"celsius": 160, "barrier_by_ωB97M-V_kJ_per_mol": 39.9, "log10_of_the_rate_per_second_with_1_mol_per_L_of_etchant": {"ωB97M-V": 8.1, "PBE0-D3(BJ)": 8.1, "r²SCAN-D4": 8.2, "LC-ωPBE-D3(BJ)": 8.2, "ωB97M-V in C-PCM": 8.6}}], "net_reaction": {"about": "That bond's reaction with the neutral reagent, between separate molecules in the continuum with no explicit water, each at 1 mol/L but for water, which is pure. Against eight measured equilibria, ωB97M-V's net reactions are 28 kJ/mol (109%) too favourable for the four in which HF replaces a borate's OH, and 6 (47%) off on average for the rest.", "smiles": "F[Si]12N[SiH]3N[SiH](N[SiH](N3)N1)N2 + O >> N[SiH]1N[SiH]2N[SiH](N1)N[Si](O)(F)N2", "free_energy_at_25_C_kJ_per_mol": {"ωB97M-V": -88.1, "PBE0-D3(BJ)": -91.2, "r²SCAN-D4": -98.9, "LC-ωPBE-D3(BJ)": -86.7, "CCSD(T)": -89.2, "ωB97M-V in C-PCM": -91.0}, "energy_without_thermal_terms_by_ωB97M-V_kJ_per_mol": -118.8}, "other_saddles_or_held_points": {"about": "These are the structures' own B3LYP-D4 energies, with no thermal terms, above the reactants' complex. None is on the paths above.", "list": [{"between": ["the products' complex", "an adduct"], "is_a_saddle": true, "energy_kJ_per_mol": -42.0, "changing_bonds_ang": ["Si–N 2.45"]}, {"between": ["intermediate 1", "an adduct"], "is_a_saddle": true, "energy_kJ_per_mol": -4.7, "changing_bonds_ang": ["O–H 1.22", "O–H 1.19"]}, {"between": ["the reactants' complex", "an adduct"], "is_a_saddle": true, "energy_kJ_per_mol": 31.8, "changing_bonds_ang": ["Si–O 3.22"]}, {"between": ["the reactants' complex", "the products' complex"], "is_a_saddle": true, "energy_kJ_per_mol": 35.8, "changing_bonds_ang": ["Si–O 2.27"]}, {"between": ["the reactants' complex", "an adduct"], "is_a_saddle": true, "energy_kJ_per_mol": 46.7, "changing_bonds_ang": ["Si–N 1.95", "Si–O 1.88", "O–H 1.41", "O–H 1.07"]}]}, "starts_in_the_search": 10045, "series": ["SiR with three bridges to the cage Si₄(NH)₆, in which what changes is the group R on the centre", "SiF–NH at a corner of the cage Si₄(NH)₆, whose other corners bear H with each etchant"], "structures_ang": {"the separate cluster": ["F -3.182 -0.914 0.472", "Si -1.645 -0.491 0.247", "N -1.449 1.211 0.435", "Si 0.210 1.754 0.181", "N 0.699 1.218 -1.409", "Si 0.542 -0.492 -1.682", "N 1.494 -1.268 -0.445", "Si 1.072 -0.870 1.192", "N 1.202 0.872 1.303", "N -0.619 -1.300 1.371", "N -1.114 -0.940 -1.330", "H -2.144 1.780 -0.058", "H 0.301 3.217 0.324", "H 0.364 1.815 -2.169", "H 0.946 -0.889 -3.042", "H 2.503 -1.236 -0.612", "H 1.910 -1.532 2.207", "H 1.172 1.246 2.256", "H -0.931 -1.275 2.346", "H -1.331 -1.907 -1.588"], "the reactants' complex": ["F -0.215 -1.658 -2.351", "Si -0.439 -0.963 -0.931", "N -0.220 -2.081 0.355", "Si -0.543 -1.475 1.933", "N -2.073 -0.715 1.943", "Si -2.373 0.507 0.730", "N -1.142 1.730 0.871", "Si 0.489 1.221 0.759", "N 0.698 -0.080 2.059", "N 0.688 0.325 -0.707", "N -2.025 -0.297 -0.793", "O 3.345 -0.860 -0.830", "O 0.526 2.138 -2.990", "O 3.234 -1.257 1.873", "O -2.198 1.683 -2.921", "H 0.585 -2.710 0.289", "H -0.270 -2.399 3.036", "H -2.525 -0.605 2.854", "H -3.732 1.051 0.821", "H -1.358 2.534 1.465", "H 1.478 2.276 0.990", "H 0.630 0.367 2.986", "H 0.742 0.966 -1.526", "H -2.766 -0.965 -1.036", "H 3.282 -1.644 -1.396", "H 3.355 -1.227 0.891", "H 2.448 -0.454 -0.856", "H 0.872 1.783 -3.822", "H -0.453 2.023 -3.048", "H 1.671 -0.495 2.020", "H 3.188 -2.199 2.098", "H -2.685 2.452 -2.588", "H -2.214 1.032 -2.181"], "saddle 1": ["F -1.708 2.355 0.783", "Si -0.440 1.422 0.525", "N -0.432 0.513 -0.913", "Si 1.068 -0.285 -1.305", "N 1.624 -1.067 0.161", "Si 1.850 -0.067 1.580", "N 2.950 1.190 1.095", "Si 2.541 2.059 -0.318", "N 2.231 0.981 -1.606", "N 0.830 2.720 0.100", "N 0.311 0.707 1.879", "O -1.905 -3.100 -1.543", "O -3.378 -0.818 -1.250", "O -0.742 -2.623 0.895", "O -2.306 -0.294 1.175", "H -1.295 0.038 -1.187", "H 0.916 -1.208 -2.435", "H -4.320 -0.954 -1.429", "H 2.317 -0.822 2.749", "H 3.394 1.730 1.842", "H 3.383 3.216 -0.632", "H 2.216 1.400 -2.540", "H 0.473 3.275 -0.691", "H -0.324 0.158 2.463", "H -1.425 -2.990 -0.682", "H -1.229 -2.976 -2.226", "H -1.317 -1.863 1.136", "H 0.904 3.382 0.886", "H -2.935 -1.684 -1.438", "H 2.413 -1.700 -0.007", "H 0.116 -2.198 0.666", "H -2.911 -0.041 1.888", "H -2.872 -0.455 0.378"], "intermediate 1": ["F 1.193 0.572 -2.549", "Si 0.555 0.309 -1.064", "N 0.611 1.431 0.252", "Si 0.825 0.852 1.874", "N -0.186 -0.574 2.059", "Si 0.069 -1.889 0.919", "N 1.733 -2.333 1.155", "Si 2.851 -1.040 0.994", "N 2.442 0.241 2.061", "N 2.445 -0.358 -0.642", "N -0.136 -1.231 -0.673", "O -0.967 1.045 -1.747", "O -3.066 1.494 -0.375", "O -1.760 0.503 -4.172", "O -2.912 0.121 1.914", "H -0.045 2.210 0.172", "H 0.501 1.901 2.853", "H -0.144 -0.921 3.025", "H -0.852 -3.014 1.148", "H 2.035 -3.237 0.784", "H 4.263 -1.447 1.045", "H 3.182 0.922 2.251", "H 2.639 -1.049 -1.376", "H -1.076 -1.365 -1.052", "H -1.251 0.828 -2.691", "H 3.051 0.442 -0.859", "H -1.800 1.209 -1.166", "H -3.037 1.028 0.507", "H -3.132 2.439 -0.169", "H -1.149 0.839 -4.848", "H -1.811 -0.452 -4.341", "H -3.126 0.622 2.716", "H -1.945 -0.103 1.995"], "saddle 2": ["F -0.480 -1.397 -2.310", "Si -0.350 -0.619 -0.897", "N -0.178 1.081 -0.860", "Si 1.018 1.890 0.108", "N 1.102 0.996 1.617", "Si 1.508 -0.709 1.495", "N 3.069 -0.720 0.745", "Si 3.186 0.117 -0.763", "N 2.608 1.734 -0.563", "N 1.952 -0.648 -1.763", "N 0.289 -1.412 0.474", "O -3.806 -1.574 -2.304", "O -2.060 -0.798 -0.599", "O -3.214 0.295 1.318", "O -1.354 1.233 2.964", "H -1.039 1.605 -1.023", "H 0.633 3.298 0.295", "H 1.744 1.466 2.267", "H 1.515 -1.392 2.799", "H 3.631 -1.568 0.835", "H 4.550 0.076 -1.322", "H 2.884 2.403 -1.285", "H 2.082 -1.651 -1.916", "H -0.354 -2.059 0.934", "H -2.729 -1.115 -1.306", "H -3.676 -2.494 -2.587", "H -1.273 0.698 3.768", "H -2.549 -0.323 0.209", "H -3.734 1.058 1.021", "H -3.780 -1.055 -3.125", "H -2.531 0.660 1.955", "H 1.811 -0.215 -2.679", "H -0.477 1.139 2.499"]}, "run_times": ["search by a learned potential (OrbMol-v2) plus a model of solvation (33 atoms): 1,142 s on 32 vCPUs (AMD EPYC).", "convergence of saddles, with the descents to their ends, by B3LYP-D4 in C-PCM water, in PySCF, 7 runs (33 atoms): 954 to 1,677 s each on 16 vCPUs (AMD EPYC, Intel Xeon).", "relaxation of the lowest candidates by B3LYP-D4 in C-PCM water, in PySCF, 3 runs (33 atoms): 730 to 1,422 s each on 16 vCPUs (AMD EPYC).", "vibrations by B3LYP-D4 in C-PCM water, in PySCF, 5 runs (33 atoms): 1,089 to 1,720 s each on 32 vCPUs (AMD EPYC, Intel Xeon).", "search by a learned potential (OrbMol-v2) plus a model of solvation, 3 runs (13 to 23 atoms): 172 to 409 s each on 16 vCPUs (AMD EPYC).", "relaxation of the lowest candidates by B3LYP-D4 in C-PCM water, in PySCF, 2 runs (20 to 23 atoms): 227 to 390 s each on 8 vCPUs (AMD EPYC, Intel Xeon).", "vibrations by B3LYP-D4 in C-PCM water, in PySCF, 2 runs (20 to 23 atoms): 473 to 511 s each on 16 vCPUs (AMD EPYC).", "relaxation of the lowest candidates by B3LYP-D4 in C-PCM water, in PySCF, 2 runs (3 to 13 atoms): 17 to 107 s each on 4 vCPUs (AMD EPYC).", "vibrations by B3LYP-D4 in C-PCM water, in PySCF, 2 runs (3 to 13 atoms): 7 to 149 s each on 4 vCPUs (AMD EPYC, Intel Xeon).", "search by a learned potential (OrbMol-v2) plus a model of solvation (3 atoms): 10 s on 4 vCPUs (AMD EPYC).", "def2-TZVPD single points in PySCF, in four functionals in SMD water, and in ωB97M-V also in C-PCM and a vacuum, 5 runs (33 atoms): 902 to 1,222 s each on 8 vCPUs (AMD EPYC, Intel Xeon).", "def2-TZVPD single points in PySCF, in four functionals in SMD water, and in ωB97M-V also in C-PCM and a vacuum, 4 runs (3 to 23 atoms): 18 to 874 s each on 4 vCPUs (AMD EPYC)."]}